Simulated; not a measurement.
{"formula": "WS2", "space_group": "P6_3/mmc", "property": "point defect", "of": {"defect": "Zr on W's site"}, "method": {"name": "r²SCAN+rVV10 supercell at one k-point, searched from several starting structures in PBEsol, corrected for its size, and set against HSE06's band edges, with the energies of the states that are stable or nearly so from a larger supercell of 114 atoms", "program": "VASP 6.6.1, with our DFT code for the band edges and the permittivity, and pydefect 0.10.1 for the correction", "known_error": "Twenty-nine levels of Ti to Cu, nearly all in tetrahedral semiconductors, were 0.2 eV from measured ones on average, but both in gaps of over 3.5 eV were 0.8 too high; formation energies were 0.5 eV off for Schottky and Frenkel pairs, nearly all in halides, and a like calculation of neutral oxygen vacancies was 0.8 eV off; those tests had no larger supercell and no 4d or 5d guest."}, "notes": ["Charges from +2 to −2 were calculated, in a supercell of 54 atoms whose images lie 9.5 Å apart. There, at one mean-value k-point, away from Γ, VASP relaxed 21 defect structures with PBEsol, and then, with r²SCAN+rVV10, the best at each charge that the defect held. A relaxation stops, often at its first step in the second functional, once it is predicted to gain under 4 meV more in the first or 8 meV in the second, and that gain is counted. One that runs out of steps may have up to 50 meV left. The size correction (after Kumagai and Oba) uses a static permittivity of 5.4 to 13.3 by axis.", "Where Zr has a partly filled d or f shell, its levels are less sure, since r²SCAN misplaces such a shell.", "The remaining notes are on the crystal's structure and ground state.", "The gap in r²SCAN+rVV10 is typically 20 to 30% too narrow, by our tests."], "caution": "Some of these results are doubtful; see the notes after them.", "values": {"host_band_gap_eV": 1.58, "stable_charges": [0, -1, -2], "further_charges_may_be_stable": true, "transition_levels": [{"charges": "0/-1", "above_valence_band_eV": null, "below_conduction_band_eV": null}, {"charges": "-1/-2", "above_valence_band_eV": 0.8, "below_conduction_band_eV": 0.77}], "formation_energy_with_fermi_level_at_valence_band_top_eV": {"+1": 2.46, "0": 1.59, "-1": 1.92, "-2": 2.73}, "formation_energy_with_fermi_level_in_mid_gap_eV": 1.14, "growth_for_these_energies": {"favours_the_defect": "most", "chemical_potentials_from_elements_at_0_K_eV": {"Zr": -2.64, "W": 0.0}, "in_equilibrium_with": ["solid ZrS₂ from the Materials Project"]}, "unpaired_electrons": {"0": 0, "-1": 1, "-2": 0}, "capture_of_a_carrier": {"charge_before": -2, "captures": "hole", "zero_phonon_line_eV": 0.8, "relaxation_energy_eV": 0.01, "mean_phonon_energy_meV": null, "huang_rhys_factor": null, "classical_barrier_to_nonradiative_capture_eV": null, "emission_peak_if_radiative_eV": 0.79, "emission_width_at_300_K_eV": 0.05}}, "structure": {"cell": {"a": 3.17, "c": 12.492}, "sites": [["W", "2c", "1/3", "2/3", 0.25], ["S", "4f", "1/3", "2/3", 0.6249]], "relaxed_in": "r²SCAN+rVV10", "starting_structure": "a measured one from the Crystallography Open Database"}, "ground_state": {"method": "r²SCAN+rVV10", "program": "our DFT code", "energy_above_hull_meV_per_atom": 0, "magnetic_order": "none"}, "notes_on_the_results": {"notes": ["Aligned by the mean electrostatic potential, HSE06's valence-band top lies 0.23 eV below r²SCAN+rVV10's, and its conduction-band bottom 0.20 eV above r²SCAN+rVV10's, whose gap is 1.15 eV with the supercell's settings. These values leave out spin–orbit coupling, which narrows the ground state's gap by 0.05 eV. Unless it is said below, a deep level stays put while those edges move, so its depth changes by that edge's shift.", "With r²SCAN+rVV10, VASP also relaxed the states that are stable or nearly so in a larger supercell, of 114 atoms whose images lie 13.8 Å apart, and corrected them likewise. That changed their energies by −0.17 eV at 0, −0.16 eV at −1 and −0.18 eV at −2. The results include those changes, while the structures, the relaxation that follows a capture and any other state's energy are the first cell's. Counting from the valence-band top, the first cell alone gave (0/−1) at 0.32 eV; (−1/−2) at 0.82 eV. Not all of that is settled. A still larger cell might move the formation energy by up to as much again, either way.", "It isn't clear whether one of its orbitals shifts with a band edge from r²SCAN to HSE06, which leaves its donor level and its acceptor level unsettled.", "At a charge of 0, it has 6 S at 2.50 Å, where W had 6 S at 2.41 Å. At a charge of −1, with one unpaired electron and 73% of the atoms' spin on six W and one Zr, it has 6 S at 2.50 Å, where W had 6 S at 2.41 Å. At a charge of −2, it has 6 S at 2.50 Å, where W had 6 S at 2.41 Å.", "At a charge of −2 the defect can capture a hole from the valence-band top, which frees 0.80 eV. The atoms then move, by 0.3 amu^½ Å in mass-weighted distance, and give 0.01 eV to phonons, so the emission peaks at 0.79 eV. They relax too little within the cell for the phonons' energy to be told from noise, but by a classical estimate the band is 0.05 eV wide at half its height at 300 K. The two states' parabolas cross 15.7 eV up, which is the classical barrier to capture without light. Any error in HSE06's gap passes into these energies. This isn't the light of a transition within Zr's own d or f shells, which wasn't calculated. With so little relaxation the barrier can't be told from noise either. In our tests in GaN, this method's emission peaks were 0.15 to 0.9 eV too low.", "These numbers aren't settled, and are only for information. Counted from the valence-band top, the runs put the level (0/−1) at 0.33 eV.", "With the Fermi level at the valence-band top, the formation energy is 3.29 eV at a charge of +2. By these runs that charge is never stable, and in a larger cell the defect may not keep it.", "With the Fermi level less than 0.21 eV below the conduction-band bottom its energy is below zero, so it would form until it had pushed the Fermi level back.", "At a charge of +1, where it isn't stable, the last carriers may be the band's own, which only so small a cell holds near the defect. Each charge's spin was chosen at a k-point that splits degenerate levels, and in PBEsol unless another came close there, so a higher one may be the true one. An electron that might trap itself beside it wasn't sought. Only the nearest neighbours are listed, so longer bonds may be left out.", "The functionals r²SCAN+rVV10 and HSE06 agree that this defect can turn negative (an acceptor level), and that it is stable at a charge of 0, −1 and −2. A level counts here however deep it is, and needn't dope the crystal. Further charges may be stable in r²SCAN+rVV10. The one level that can be compared is (−1/−2): r²SCAN+rVV10 and HSE06 put it 51% and 54% of the way up their gaps, and differ by 3% of the gap. Levels that aren't settled in r²SCAN+rVV10 are left out of this comparison, and the functionals may differ more on those. These results aren't independent: the hybrid starts from r²SCAN+rVV10's structures and spins and tries no other charge, and r²SCAN+rVV10 takes HSE06's band edges. The defect wasn't calculated in DD-RSH-CAM.", "Across a series of dopants on W's site in this crystal, r²SCAN+rVV10, HSE06 and DD-RSH-CAM agree on the trend of the levels that all three give as values. Among 7 dopants, 22 pairs of those levels have the same charges and lie at least 5% of the gap apart in some functional, and all three put 22 of these pairs in the same order. That leaves out any level that one of them doesn't settle, on which they may agree less. On whether a dopant can turn positive, negative, both or neither anywhere in the gap, they agree for 7 of the 7 whose stable charges all three give."]}, "run_times": {"this_property": ["Our DFT code, r²SCAN single point, 2 runs (6 atoms): 5 s (98 k-points) and 5 s (432 k-points) on 4 vCPUs (AMD EPYC).", "Our DFT code, r²SCAN single point with band energies, 4 runs (6 atoms): from 4 s (98 k-points, bands at 7 k-points) to 5 s (98 k-points, bands at 21 k-points) on 4 vCPUs (AMD EPYC), summing to 18 s.", "Our DFT code, HSE06 single point with band energies (6 atoms, 243 k-points, bands at 4 k-points): 33 s on 16 vCPUs (AMD EPYC).", "Our DFT code, r²SCAN DFPT Γ-point phonons, permittivity and Born charges with their ground state (6 atoms, 243 k-points, further k-points of its own for the field's response): 18 s on 16 vCPUs (AMD EPYC).", "pydefect, finite-size charge corrections, 27 runs: 2 to 3 s each on 4 vCPUs, summing to 59 s.", "Its runs, timed or not, include those on the perfect crystal, and any on an element, but not those behind its hull of competing phases."]}}